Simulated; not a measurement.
{"formula": "PdSnTe3", "space_group": "C2/m", "property": "refractive index and optical absorption", "method": {"name": "r²SCAN+rVV10 by independent particles, moved to HSE06's gap, without excitons, local fields, phonons or spin–orbit coupling", "program": "dft", "known_error": "In our tests on 54 crystals with direct gaps over 1.2 eV, it missed the refractive index measured below the gap by 3% on average, while Abbe numbers were about a quarter too high, and absorption near the edge was often only half the measured."}, "notes": ["Local fields would lower the index and the absorption most for light polarised perpendicular to its chains. If p, d or f levels of Te form a band edge, spin–orbit coupling mixes them, which can brighten a weak or forbidden transition, though not one that parity forbids, and can shrink the spread between polarisations.", "The onsets share the error of HSE06's gap. In our tests on nine compounds of Pd, Pt or Ir without moments, none an oxide, fluoride or chloride, HSE06 missed the measured gap by 0.3 eV on average, either way.", "Coordinates of k are in the reciprocal axes of the conventional cell.", "The remaining notes are on the crystal's structure and ground state.", "Without spin–orbit coupling, a narrow gap in r²SCAN+rVV10 of a compound of Sb, Te, Hg or Tl can be too wide as well as too narrow."], "caution": "Some of these results are doubtful; see the notes after them.", "values": {"refractive_index_at_long_wavelengths": 3.69, "electronic_permittivity": 13.6, "refractive_index_at_589_nm": 4.28, "refractive_index_at_589_nm_by_polarisation": {"at 25° from a": 3.54, "along b": 4.83, "at 40° from c": 4.44}, "birefringence_at_long_wavelengths": 0.406, "birefringence_at_589_nm": 1.288, "abbe_number": null, "onset_of_direct_absorption_at_1_per_μm_eV": 1.09, "onset_above_band_gap_eV": 0.39, "onset_of_direct_absorption_at_10_per_μm_eV": 1.5, "direct_absorption_at_589_nm_per_μm": 48, "efficiency_of_an_ideal_solar_cell_0.5_μm_thick_by_direct_absorption_percent": 17.8}, "structure": {"cell": {"a": 16.55, "b": 4.036, "c": 10.123, "beta": 105.5}, "sites": [["Pd", "4i", 0.1273, 0, 0.4713], ["Sn", "4i", 0.4112, 0, 0.193], ["Te", "4i", 0.1332, 0, 0.9965], ["Te", "4i", 0.3052, 0, 0.3662], ["Te", "4i", 0.4148, 0, 0.7004]], "relaxed_in": "r²SCAN+rVV10", "starting_structure": "a guess, made by putting other elements into a known structure and scaling its cell"}, "ground_state": {"method": "r²SCAN+rVV10", "program": "dft", "energy_above_hull_meV_per_atom": 119, "magnetic_order": "none"}, "notes_on_the_results": {"notes": ["Every transition is moved up by 0.34 eV, which makes the least direct gap 0.91 eV, as in HSE06. The band gap in HSE06 is 0.70 eV, and without phonons nothing is absorbed between the two.", "The transition across r²SCAN+rVV10's least direct gap, at the zone-boundary point k = (0, 0, 0.5), is forbidden or nearly so: its Kane energy 2|p|²/m is under 0.01 eV. The first transition at that point whose mean Kane energy is 1 eV or more lies 0.73 eV higher.", "Some polarisation reaches 1 per μm at 1.06 eV, and at 1.27 eV all of them do, a spread of 0.22 eV. The first polarisation lies at 24° from a and the last along b, 90° apart.", "Up to 8 eV, the mean ε₂, smoothed by 0.1 eV, has peaks of 18 at 2.2 eV and 9.3 at 4.8 eV.", "Light of 589 nm lies above the direct gap, so the index there is the real part of a complex one, which we haven't tested and which can change fast with the wavelength. The mean index doesn't rise from 656 nm to 486, where it is 4.70 and 3.19, so it has no Abbe number.", "Sunlight (AM1.5G) offers 60.7 mA/cm² above the band gap of 0.70 eV, of which a film 500 nm thick on a mirror, with no reflection at its front, absorbs 46.3 by direct transitions. With only the radiative loss of a perfect absorber with that gap, a film's efficiency would be 17.8%.", "Spin–orbit coupling, which is left out, narrows the least direct gap by 0.09 eV, and may move the onsets by as much."]}, "run_times": {"this_property": ["HSE06 single point with band energies (10 atoms, 60 k-points, bands at 8 k-points): 30 s on 16 vCPUs (AMD EPYC).", "HSE06 single point (10 atoms, 60 k-points): 20 s on 16 vCPUs (AMD EPYC).", "r²SCAN+rVV10 single point with independent-particle optics (10 atoms, 120 k-points, 60-point k-mesh for the optics, 147 bands, k·p interpolation between the k-points): 35 s on 16 vCPUs (AMD EPYC).", "r²SCAN+rVV10 single point with independent-particle optics (10 atoms, 120 k-points, 1 k-point for the optics, 27 empty bands): 23 s on 16 vCPUs (AMD EPYC).", "Together these used 29 vCPU-minutes."]}}